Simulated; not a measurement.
{"formula": "CaCu6Sb4", "space_group": "P-6", "property": "plasma frequency and Fermi velocity", "method": {"name": "r²SCAN", "program": "The DFT code and BoltzTraP2 26.3.1", "known_error": "In our tests on 28 metals, its plasma frequencies missed the measured ones by 13% in the median and were mostly too high, most of all in the magnets Fe and FeSn, at 1.7 and 2.6 times the measured."}, "notes": ["BoltzTraP2 interpolated the bands from 126 irreducible k-points. The sums over the Fermi surface are at 300 K, without spin–orbit coupling. The plasma frequency is Drude's, unscreened. All electrons are taken to have one mean free path λ, which isn't calculated. Correlations that make electrons heavier are left out."], "structure": {"cell": {"a": 7.567, "c": 4.08}, "sites": [["Ca", "1a", 0, 0, 0], ["Cu", "3j", 0.4885, 0.1165, 0], ["Cu", "3k", 0.1087, 0.411, 0.5], ["Sb", "1c", "1/3", "2/3", 0], ["Sb", "3k", 0.3697, 0.2762, 0.5]], "relaxed_in": "r²SCAN", "starting_structure": "a calculated one from the Alexandria database"}, "values": {"plasma_frequency_eV": 3.79, "rms_fermi_velocity_1e5_m_per_s": 5.07, "resistivity_times_mean_free_path_1e-16_ohm_m2": 19.1, "lowest_plasma_frequency_eV": 3.76, "highest_plasma_frequency_eV": 3.85, "resistivity_times_mean_free_path_along_best_axis_1e-16_ohm_m2": 18.2, "resistivity_times_mean_free_path_along_worst_axis_1e-16_ohm_m2": 19.5}, "ground_state": {"method": "r²SCAN", "program": "dft", "energy_above_hull_meV_per_atom": 120, "magnetic_order": "none"}, "notes_on_the_results": {"notes": ["The plasma frequency is 3.76 eV in the ab plane and 3.85 along c, with a root mean square of 3.79. On their own k-mesh, these sums have 0.39 states per eV and atom at the Fermi level.", "The resistivity times λ is 19.5 × 10⁻¹⁶ Ω m² in the ab plane and 18.2 along c, with a harmonic mean of 19.1."]}, "run_times": {"this_property": ["r²SCAN single point with band energies (11 atoms, 270 k-points, bands at 56 k-points): 46 s on 4 vCPUs (Intel Xeon).", "r²SCAN single point with band energies, 2 runs (11 atoms, 270 k-points): 24 s (bands at 126 k-points) and 34 s (bands at 320 k-points) on 16 vCPUs.", "BoltzTraP2, band interpolation and Boltzmann transport, 2 runs (11 atoms, 6 bands): 7 s (126 irreducible k-points) and 8 s (56 irreducible k-points) on 4 vCPUs (AMD EPYC).", "Together these used 20 vCPU-minutes."]}}